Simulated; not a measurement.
{"formula": "Tl2B2S5", "space_group": "Cmcm", "property": "effective masses", "method": {"name": "r²SCAN+rVV10 without spin–orbit coupling or phonons, as the bare bands' conductivity masses, averaged over each edge's carriers at 300 K", "program": "The DFT code and BoltzTraP2 26.3.1", "known_error": "Without spin–orbit coupling, masses in compounds of Tl, Pb, Bi, Po or At can be far off, and in our tests on two lead chalcogenides were about four times the measured ones or more."}, "notes": ["A carrier's mass is the harmonic mean over directions.", "The distance to the next band is the least at one k-point, among the states within 0.1 eV of the edge.", "Spin–orbit coupling on its heavy atoms can change the masses markedly.", "Coordinates of k are in the reciprocal axes of the conventional cell.", "The remaining notes are on the crystal's structure and ground state.", "The gap in r²SCAN+rVV10 is typically 20 to 30% too narrow, by our tests.", "With spin–orbit coupling a gap in r²SCAN+rVV10 is usually too narrow, so it needn't be nearer the real one than the gap without."], "values": {"electron_mass_mₑ": 1.2, "electron_masses_by_direction_mₑ": {"along c": 0.7, "along a": 1.4, "along b": 3.3}, "electron_density_of_states_mass_mₑ": 1.6, "effective_density_of_conduction_states_at_300_K_per_cm3": 4.9e+19, "conduction_bottom_at": "zone-boundary point k = (1, 0, 0)", "distance_to_the_next_conduction_band_eV": 0.29, "hole_mass_mₑ": 1.2, "hole_masses_by_direction_mₑ": {"along b": 0.75, "along a": 1.2, "along c": 3.0}, "hole_density_of_states_mass_mₑ": 2.1, "effective_density_of_valence_states_at_300_K_per_cm3": 7.8e+19, "valence_top_at": "near k = (1, 0.31, 0)", "distance_to_the_next_valence_band_eV": 0.02}, "structure": {"cell": {"a": 14.751, "b": 7.614, "c": 7.568}, "sites": [["Tl", "8e", 0.1588, 0, 0], ["B", "8g", 0.0966, 0.4033, 0.25], ["S", "4c", 0, 0.2539, 0.25], ["S", "8g", 0.0708, 0.6364, 0.25], ["S", "8g", 0.2094, 0.3213, 0.25]], "relaxed_in": "r²SCAN+rVV10", "starting_structure": "a guess, made by putting other elements into another crystal's structure, and relaxing or resizing it with learned potentials"}, "ground_state": {"method": "r²SCAN+rVV10", "program": "dft", "energy_above_hull_meV_per_atom": 8, "magnetic_order": "none"}, "run_times": {"this_property": ["r²SCAN+rVV10 single point with band energies, 6 runs (18 atoms, 3×3×3 k-mesh): from 4 s (bands at 32 k-points) to 17 s (bands at 251 k-points) on 16 vCPUs, summing to 66 s.", "r²SCAN+rVV10 single point with band energies (18 atoms, 3×3×3 k-mesh, bands at 1 k-point): 5 s on 4 vCPUs (Intel Xeon).", "BoltzTraP2, band interpolation and Boltzmann transport (18 atoms, 8 bands, 459 irreducible k-points): 10 s on 4 vCPUs (AMD EPYC).", "Together these used 19 vCPU-minutes."]}}